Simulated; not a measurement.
{"formula": "Cu2Au4AlSn", "space_group": "R-3m", "property": "optical response and colour of a metal", "method": {"name": "r²SCAN", "program": "dft", "known_error": "In our tests on 21 metals, its reflectance near 633 nm missed the measured one by 4 percentage points in the median, but by 19 to 28 in copper, TiN and AuAl₂, and in an earlier test by 38 in VN."}, "notes": ["The spectrum is that of independent particles, without local fields or spin–orbit coupling. The free electrons' damping isn't calculated, but taken as 0.1 eV. The transitions between bands are smeared by 0.1 eV, and their lifetimes, which would smooth peaks and dips, are left out.", "A reflectance is a flat surface's at normal incidence, and the colour is that of its mirror reflection in daylight. They and ε are means over polarisations. The film is free-standing and has that mean ε, and the sunlight is AM1.5G. The sphere is far smaller than the wavelength, and a value for a range is a mean over photon energy.", "r²SCAN puts the filled d bands of Cu and Au too high, so any transitions from them begin too low, in a true metal by some tenths of an eV.", "The lowest plasmon is taken as the first energy at which ε₁ rises through zero with an ε₂ under 2, or under 5 if that zero is sharp. The strongest peak of energy loss can lie far higher. Over 8 eV ε₁ often grazes zero, so the plasmon can be many eV wide, and another zero could have counted. Its energy hasn't been tested against measurement."], "values": {"unscreened_plasma_energy_of_free_electrons_eV": 7.47, "polarisation_of_plasmon_and_onset": "none, as they are those of the mean ε", "lowest_plasmon_eV": 12.33, "interband_onset_eV": null, "reflectance_percent": {"450 nm": 64, "550 nm": 66, "633 nm": 69, "650 nm": 70}, "permittivity_at_633_nm": {"ε1": -13, "ε2": 18}, "interband_ε2": {"0.5 eV": 64, "0.75 eV": 40, "1 eV": 29, "1.25 eV": 26, "1.5 eV": 24, "2 eV": 17, "3 eV": 11, "5 eV": 4.8}, "plasmonic_quality_−ε1/ε2_at_633_nm": 0.74, "colour_CIELAB": {"L*": 85, "a*": 1, "b*": 2, "C*": 3}, "sunlight_absorbed_by_an_opaque_piece_percent": 26, "daylight_through_a_10_nm_film_percent": 23, "width_of_hyperbolic_range_eV": 0.0, "absorption_of_a_small_sphere_in_water_um2_per_um3": {"400 to 700 nm": 16, "700 to 1350 nm": 3.3}, "mean_interband_ε2_from_800_to_2500_nm": 35}, "structure": {"cell": {"a": 4.469, "c": 22.81}, "sites": [["Cu", "6c", 0, 0, 0.2515], ["Au", "6c", 0, 0, 0.1143], ["Au", "6c", 0, 0, 0.3687], ["Al", "3a", 0, 0, 0], ["Sn", "3b", 0, 0, 0.5]], "relaxed_in": "r²SCAN", "starting_structure": "a calculated one from the Alexandria database"}, "ground_state": {"method": "r²SCAN", "program": "dft", "energy_above_hull_meV_per_atom": 71, "magnetic_order": "none"}, "notes_on_the_results": {"notes": ["The free electrons' plasma energy is 7.47 eV (7.4 across c and 7.5 along c). With the transitions between bands, the lowest plasmon lies at 12.33 eV, where the mean ε₁ rises through zero and ε₂, with the free electrons' part, is 1.8.", "The mean ε₂ of the transitions between bands is already over 1 at 0.3 eV, the lowest energy that is looked at, so no onset is given. A clear window, in which it stays under 1 just above the plasmon, is looked for only where the plasmon lies under 5 eV.", "At 633 nm, depending on the polarisation, it reflects 67% across c and 73% along c, a contrast of 7 points by the unrounded values.", "The absorption of a small sphere of it in water has no strong, clear peak between 0.5 and 5 eV, but rises to 98 μm² per μm³ by 5 eV. The sphere's plasmon needs ε₁ near −3.5 and a small ε₂."]}, "run_times": {"this_property": ["r²SCAN single point with independent-particle optics (8 atoms, 500 k-points, 107 bands, k·p interpolation between the k-points): 63 s on 4 vCPUs (AMD EPYC)."]}}